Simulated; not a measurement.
{"formula": "NiCr5O9", "space_group": "P-3", "property": "orbital make-up of the electronic states", "method": {"name": "r²SCAN+U (U = 2.4 eV on Ni and 1 eV on Cr), with Löwdin's projections of the states", "program": "our DFT code", "known_error": "In our tests on eleven compounds of Cr to Ni, VASP's U, which acts on other orbitals than our DFT code's, gave the d states 1 to 9 points more of the valence edge, in one made the lowest empty state another band's, and moved the d states' centre up by up to 0.4 eV and the anion's p down by up to 0.6 in the five where those were compared, while another choice of orbitals often changes a share by 10 to 60% of itself."}, "notes": ["Our DFT code projects the states on free atoms' orbitals, made orthogonal by Löwdin's method, and our own script averages over energy, so counts and shares are approximate.", "A shell's centre is the mean energy of the middle 80% of its filled states, over all its element's atoms, and its marks are the means around their 10% and 90% points. Its count includes its share of the bonds, so a formally empty shell has one too.", "What a shell has below the lowest energy that is counted, as in the 2s bands of N, O and F, is left out, so its count can be short.", "Energies are from the valence-band top, and states are counted down to −12 eV. A shell may have gaps between its marks, so its centre is a mean and needn't be a level. Weight in a distant band can pull a mark far out, and the centre too.", "The U lowers the filled states of the shell that it acts on and raises the empty ones, so these figures depend on its size.", "The shares of the highest filled and the lowest empty state are means over any states that are degenerate with them. Those within 0.3 eV can differ, since a flatter band nearby can outweigh that state.", "The rest of the states lies in shells that aren't named, such as most elements' outer s, or in no orbital, as between the atoms. Most metals' empty p shells aren't projected on, so their neighbours' counts and shares take in part of that weight.", "The remaining notes are on the crystal's structure and ground state.", "A non-collinear magnetic order, of which none was calculated, may be lower.", "In our tests on oxides, the gap in r²SCAN with a U missed measured ones by 0.5 eV on average, and was about as often too wide as too narrow.", "r²SCAN+U can choose the wrong magnetic order, or give one to a crystal that really has none."], "caution": "The crystal's structure or ground state is in some doubt; see the notes after the results.", "structure": {"cell": {"a": 4.961, "c": 13.616}, "sites": [["Ni", "2d", "1/3", "2/3", 0.0208], ["Cr", "2c", 0, 0, 0.1489], ["Cr", "2c", 0, 0, 0.3472], ["Cr", "2d", "1/3", "2/3", 0.3185], ["Cr", "2d", "1/3", "2/3", 0.5141], ["Cr", "2d", "1/3", "2/3", 0.822], ["O", "6g", 0.0007, 0.3039, 0.7502], ["O", "6g", 0.0305, 0.6835, 0.9123], ["O", "6g", 0.0274, 0.3612, 0.4164]], "relaxed_in": "r²SCAN+U (U = 2.4 eV on Ni and 1 eV on Cr)", "starting_structure": "a calculated one from the Open Quantum Materials Database"}, "values": {"filled_shells": {"Ni 3d": {"electrons_per_atom": 8.2, "centre_eV": -3.2, "lower_mark_eV": -5.9, "upper_mark_eV": -1.5}, "Cr 3d": {"electrons_per_atom": 4.1, "centre_eV": -2.57, "lower_mark_eV": -5.8, "upper_mark_eV": -0.4}, "O 2p": {"electrons_per_atom": 5.0, "centre_eV": -3.84, "lower_mark_eV": -6.1, "upper_mark_eV": -1.3}}, "shares_within_0.3_eV_of_the_valence_band_top_percent": {"Cr 3d": 54, "O 2p": 38, "Ni 3d": 3, "the rest": 4}, "shares_within_0.3_eV_of_the_conduction_band_bottom_percent": {"Cr 3d": 58, "O 2p": 34, "Ni 3d": 4, "the rest": 5}, "shares_of_the_highest_filled_state_percent": {"Cr 3d": 54, "O 2p": 38, "Ni 3d": 3, "the rest": 5}, "shares_of_the_lowest_empty_state_percent": {"Cr 3d": 61, "O 2p": 28, "Ni 3d": 3, "the rest": 8}}, "ground_state": {"method": "r²SCAN+U", "program": "our DFT code", "energy_above_hull_meV_per_atom": 20, "magnetic_order": "antiferromagnetic"}, "notes_on_the_results": {"notes": ["The remaining notes are on the crystal's structure and ground state.", "The electrons with a U may settle in several states, and this is the lowest that a search found in this cell."]}, "run_times": {"this_property": ["Our DFT code, r²SCAN+U single point with density of states (30 atoms, 147 k-points, 676-point k-mesh for the density of states, spin-polarised): 3.4 min on 16 vCPUs (AMD EPYC)."]}}